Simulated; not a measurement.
{"formula": "ZrFeZn11", "space_group": "C2/m", "property": "magnetic ground state among collinear orders", "method": {"name": "r²SCAN", "program": "dft", "known_error": "On metals of V to Ni other than oxides and halides in our tests, it told rightly whether a magnet has a net moment or is an antiferromagnet in 82 of 96, made strong magnets' net moments 14% too large on average, and gave moments to 13 of 22 that have no magnetic order. Its competing phases and elements may have used any of our builds. Put on one zero, their energies agreed within 0.13 meV per atom in nine of ten, but about one magnetic run in fifty ended in another state."}, "notes": ["The moments are spins alone, and a site's is that within a sphere whose radius is about 0.4 of its atom's shortest bond.", "r²SCAN puts the magnetic metals Cr, Fe and Co too low in energy beside many of their compounds, so one that has been made can seem unstable, most of all where that element is among its competing phases.", "Plain r²SCAN's moments in the antiferromagnetic metals that we tested were about right where the measured ones are large, but 1 to 2 μB too high where those are about 2 μB or less. Plain r²SCAN also gives moments, small or large, to many metals that have no magnetic order."], "caution": "Some of these results are doubtful; see the notes after them.", "values": {"magnetic_order": "antiferromagnetic", "kind_of_order_is_decided_in_this_method": true, "net_moment_μB_per_formula_unit": 0.0, "site_moments_μB": {"Zr": [0.06, -0.06], "Fe": [2.59, -2.59]}, "list_of_orders": [{"order": "the ground state's order (spins opposed in none of the Fe–Fe pairs at 5.07 Å, none at 6.58 Å and all at 6.61 Å)", "energy_meV_per_magnetic_atom": -12.8}, {"order": "parallel spins", "energy_meV_per_magnetic_atom": 0}, {"order": "spins opposed in none of the Fe–Fe pairs at 5.07 Å, all at 6.58 Å and all at 6.61 Å", "energy_meV_per_magnetic_atom": 29}, {"order": "spins opposed in all of the Fe–Fe pairs at 5.07 Å, half at 6.58 Å and half at 6.61 Å", "energy_meV_per_magnetic_atom": 36}]}, "structure": {"cell": {"a": 5.066, "b": 12.223, "c": 6.57, "beta": 112.63}, "sites": [["Zr", "2a", 0, 0, 0], ["Fe", "2c", 0, 0, 0.5], ["Zn", "2d", 0, 0.5, 0.5], ["Zn", "4e", 0.25, 0.25, 0], ["Zn", "8j", 0.1136, 0.3936, 0.2163], ["Zn", "8j", 0.1652, 0.173, 0.3527]], "relaxed_in": "r²SCAN", "starting_structure": "a calculated one from the Alexandria database"}, "ground_state": {"method": "r²SCAN", "program": "dft", "energy_above_hull_meV_per_atom": 37}, "notes_on_the_results": {"notes": ["By their coarse meshes of k-points, the list's energies can be several meV off.", "Spins are parallel out to 6.57 Å, and opposed in all of the Fe–Fe pairs at 6.62 Å and in all at 8.61 Å. The spins form alternating (010) layers, 6.1 Å apart.", "This is the lowest state found from seven collinear starts. The list's distances and energies, per Fe, are from rougher runs with fewer k-points, on the structure relaxed from parallel spins. With the two compared states relaxed and with the full k-points, this state lies 6.2 meV per Fe below parallel spins. The list leaves out further states, from +52 up."]}}